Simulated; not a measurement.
{"property": "XPS core-level shifts at a defect", "host": "bixbyite Y₂O₃", "formula": "Y2O3", "space_group": "Ia-3", "defect": "Zr on a site of Y next to a vacancy of O", "symbol": "Zr_Y–v_O(-1)", "charge": -1, "series": ["Core-level shifts of Zr in bixbyite Y₂O₃", "Core-level shifts of the host's atoms around a guest on a site of Y next to a vacancy of O in bixbyite Y₂O₃"], "method": "Every value is calculated by DFT, and not measured, in the plane-wave PAW program VASP 6.6.1. The cell has 160 sites, on a lattice from r²SCAN in our DFT code, with one mean-value k-point, a cutoff of 410 eV and the PAW files O, Y_sv and Zr_sv. The start is the lowest state of this charge in an earlier search of many sites, shapes and spins, in r²SCAN and HSE06. Its relaxation is in the meta-GGA r²SCAN, as a closed shell. That state's bonds, charges and core levels are used to choose at most three atoms, within 5.5 Å of the defect. On that structure, r²SCAN, the screened hybrid HSE06 and the GGA PBEsol give each one's binding energy as the difference of two total energies (ΔSCF), without and with a whole core hole. Its electron leaves the cell, the valence electrons relax, and the atoms and the other core electrons are held. The hole has no spin, and there is no spin–orbit coupling. Such an energy holds a constant of the PAW file, so only its shift is given, from a reference in the same supercell. Our own code aligns each cell with the perfect one by its far atoms' core levels, and takes out the potential of a charged defect's images, as Kumagai and Oba's point charges (Phys. Rev. B 89, 195205) in the crystal's calculated static permittivity. Bader charges are from critic2, with the smooth valence density summed in the whole density's basins, so they can differ from all-electron ones. The warm-ups start from neutral atoms' density, which in a charged cell draws a harmless warning from VASP's mixer (BRMIX).", "definitions": "A positive shift is to a higher binding energy. It's that between two peaks of one sample, with one Fermi level, in the limit of few defects. A defect that moves the Fermi level also moves all the peaks together, which isn't counted. A charged defect's own potential is counted, with no screening by free carriers or by a nearby defect of the other sign. The initial-state part is from the Kohn–Sham core level in the ground state, and the screening part is the rest, which is negative where the electrons screen the hole better than at the reference. The final state is the one that an SCF with a closed shell reached, and there are no satellites, widths or intensities. Few atoms lie beside a dilute defect, so a shift doesn't show that its peak could be seen. A small v is a vacancy.", "lab_check": "This method missed its lab check, whose mark was a mean miss of 25%. On 36 shifts of a host's atom with one or two known bonds changed, r²SCAN's mean miss was 0.63 eV, or 56% of the measured shifts' mean size (59% in HSE06 and 52% in PBEsol). Of the 34 that were measured at 0.3 eV or more, it gave 33 the right sign and 1 almost no shift, but it gave the smaller shift of Si–H in silicon the wrong sign. All are lines of O, C, Si, Ge or As, so no metal's line was checked, and none was measured at a lone defect in a bulk crystal. They are of the same bond at a surface, at an interface or in a film, where its strain, screening and charge differ. Our shift was too large in 13 of the 14 where our defect was charged (mostly O–H), and too small in 15 of the 22 where it was neutral. On 6 shifts between two forms of a guest, mostly in heavily doped or implanted samples, r²SCAN's mean miss was 2.55 eV (89%), with every sign right. Most of that miss is from two shifts in SiO₂ between forms of opposite charge, which it made about 2.5 times too large.", "known_error": "In our tests in r²SCAN, a cell about twice as large moved 35 shifts at 16 charged defects by a mean 0.02 eV (1.5% of their mean size) and at most 0.08, and 12 shifts at 6 neutral ones by a mean 0.04 eV (6%) and at most 0.15, at a deep defect in silicon. A cutoff of 600 eV with harder PAW files for the light elements moved 20 shifts by a mean 0.01 eV (0.7%). Like atoms' core levels in the perfect cells differ by up to 0.04 eV, and mostly by under 0.01, so a shift of under 0.1 eV means little. Searching 61 defects again, with three times the random moves, found a lower state at 7 of their 183 stable charges (4%).", "notes": ["In the search for starts, another spin was too close to this closed shell to tell which is lower.", "Any electrons in the empty site are counted in its neighbours' Bader charges, and can be shared out unevenly among like atoms, so only their sum is reliable."], "lines": [{"line": "Zr 3d", "atom": "Zr1", "which": "the defect's own Zr", "neighbours_in_r²SCAN": "5 O at 2.09 to 2.39 Å", "Bader_charge_in_r²SCAN_e": 1.6, "against": "the line of Zr_Y(+1) in the same crystal", "note": "With the hole the lowest empty level lies only 0.16 eV in r²SCAN above the highest filled one, at this k-point. So some charge may have fallen towards that hole, or another final state may lie close by, and this shift is less sure.", "shift_eV": {"r²SCAN": -2.5, "HSE06": -2.72}, "no_value": {"PBEsol": "With the core hole, the electrons didn't pass our tests of convergence."}, "agreement_between_methods": "The two methods agree on the sign. They span 0.22 eV, or 8% of their mean size.", "parts_in_r²SCAN_eV": {"initial_state": -1.52, "screening": -0.98}, "alignment_and_images_included_in_r²SCAN_eV": -0.46, "reference_sites_in_r²SCAN": [{"neighbours": "6 O at 2.11 to 2.21 Å", "Bader_charge_e": 2.61}]}, {"line": "O 1s", "atom": "O9", "which": "the O whose bonds the defect changes most, or one of several such, which is on or near a site of its own, 2.4 Å from the nearest part of the defect", "neighbours_in_r²SCAN": "3 Y at 2.25 to 2.28 Å and 1 Zr at 2.39 Å", "Bader_charge_in_r²SCAN_e": -1.48, "against": "the line of O in the perfect crystal", "shift_eV": {"r²SCAN": -0.37, "HSE06": -0.37, "PBEsol": -0.31}, "agreement_between_methods": "The three methods agree on the sign. They span 0.06 eV, or 17% of their mean size.", "parts_in_r²SCAN_eV": {"initial_state": -0.15, "screening": -0.22}, "alignment_and_images_included_in_r²SCAN_eV": -0.19, "reference_sites_in_r²SCAN": [{"neighbours": "4 Y at 2.25 to 2.33 Å", "Bader_charge_e": -1.47}]}, {"line": "Y 3d", "atom": "Y7", "which": "the Y whose bonds the defect changes most, or one of several such, which is on or near a site of its own, 2.3 Å from the nearest part of the defect", "neighbours_in_r²SCAN": "5 O at 2.23 to 2.34 Å", "Bader_charge_in_r²SCAN_e": 1.63, "against": "the line of Y on the same kind of site in the perfect crystal", "note": "With the hole the far atoms feel only part of the charge that they do of a hole in the perfect crystal (60% in r²SCAN, 62% in HSE06 and 59% in PBEsol). So some charge may have fallen towards that hole, or another final state may lie close by, and this shift is less sure.", "shift_eV": {"r²SCAN": -0.88, "HSE06": -0.88, "PBEsol": -0.77}, "shift_from_the_mean_line_of_all_its_sites_eV": {"r²SCAN": -0.9, "HSE06": -0.91, "PBEsol": -0.79}, "agreement_between_methods": "The three methods agree on the sign. They span 0.11 eV, or 13% of their mean size.", "parts_in_r²SCAN_eV": {"initial_state": -0.17, "screening": -0.71}, "alignment_and_images_included_in_r²SCAN_eV": -0.18, "reference_sites_in_r²SCAN": [{"share": 0.25, "neighbours": "6 O at 2.28 Å", "Bader_charge_e": 2.21, "shift_from_the_mean_eV": 0.08}, {"is_this_atom's": true, "share": 0.75, "neighbours": "6 O at 2.25 to 2.33 Å", "Bader_charge_e": 2.2, "shift_from_the_mean_eV": -0.03}]}], "structure_in_r²SCAN": {"shape": "One Zr lies 0.37 Å from a 6-fold site of Y, with 5 O at 2.09 to 2.39 Å. A 4-fold site of O is empty, 2.63 Å from the Zr. The site of Y that holds Zr is of kind 2 of 2, which has 6 O at 2.25 to 2.33 Å in the perfect crystal.", "largest_force_eV_per_Å": 0.03, "triplet_above_the_closed_shell_at_this_structure_and_k_point_eV": 0.32, "nearest_and_most_shifted_atoms": {"columns": "atom, x, y and z (Å from the defect's middle), Bader charge (e), and initial-state shift (eV; O 1s, Y 3d and Zr 3d) from its own site in the perfect crystal, or for one of the defect's own atoms from its reference", "rows": ["Zr1 0.500 0.815 0.904 +1.60 -1.52", "O2 1.869 -0.493 1.796 -1.45 +0.07", "O3 1.888 1.496 -0.521 -1.46 -0.03", "O4 -0.618 1.929 2.357 -1.44 -0.07", "O5 -0.854 1.953 -0.460 -1.48 +0.09", "Y6 -1.981 0.563 -1.940 +1.79 -0.14", "Y7 0.661 -2.446 -1.997 +1.63 -0.17", "Y8 -1.966 -2.055 0.380 +2.05 -0.10", "O9 -0.902 -0.826 1.938 -1.48 -0.15", "O10 -0.602 -3.654 -0.462 -1.48 -0.12", "O11 -3.341 -0.467 -0.450 -1.48 -0.11", "O12 1.857 -0.861 -3.021 -1.49 -0.23", "Y13 -2.008 3.206 1.067 +2.19 -0.12", "Y14 0.660 2.843 -1.945 +2.19 -0.14", "O15 -0.629 1.637 -3.427 -1.48 -0.15", "O16 -0.942 -3.313 -3.360 -1.48 -0.26", "Y17 -2.034 0.548 3.356 +2.21 -0.29", "Y18 0.765 3.491 3.232 +2.10 -0.37", "Y19 3.201 3.126 0.438 +2.11 -0.38", "Y20 3.222 0.674 3.269 +2.12 -0.34", "O21 1.800 1.955 4.494 -1.47 -0.29", "Y22 3.310 0.526 -1.955 +2.20 -0.29", "O23 2.348 4.517 1.961 -1.47 -0.37", "O24 -0.962 4.356 4.722 -1.47 -0.34"]}, "references": {"Zr_Y(+1)": "One Zr lies on a 6-fold site of Y, with 6 O at 2.11 to 2.21 Å. The site of Y that holds Zr is of kind 2 of 2, which has 6 O at 2.25 to 2.33 Å in the perfect crystal."}, "primitive_cell_Å": ["5.3045 5.3045 5.3045", "5.3045 -5.3045 -5.3045", "-5.3045 5.3045 -5.3045"], "supercell_matrix": [[-1, 1, 0], [0, -1, 1], [1, 2, 1]], "nearest_image_Å": 15}, "run_times": ["r²SCAN relaxation in VASP, with core levels and a triplet's single point, 2 runs (159 to 160 atoms): 1,080 to 1,687 s each on 16 vCPUs (AMD EPYC, Intel Xeon).", "r²SCAN relaxation of the perfect cell in VASP, with core levels and Bader charges (160 atoms): 566 s on 16 vCPUs (AMD EPYC).", "r²SCAN single point in VASP, and its Bader charges in critic2, 3 runs (159 to 160 atoms): 595 to 779 s each on 16 vCPUs (AMD EPYC, Intel Xeon).", "r²SCAN single points without a core hole and with each, in VASP, from a semilocal warm-up, 4 runs (159 to 160 atoms): 897 to 3,636 s each on 16 vCPUs (AMD EPYC, Intel Xeon).", "HSE06 single point without a core hole, in VASP, from a semilocal warm-up, 3 runs (159 to 160 atoms): 3,100 to 3,844 s each on 16 vCPUs (AMD EPYC).", "HSE06 single point with a core hole, in VASP, from a semilocal warm-up, 7 runs (159 to 160 atoms): 2,647 to 4,084 s each on 16 vCPUs (AMD EPYC, Intel Xeon).", "PBEsol single points without a core hole and with each, in VASP, from a semilocal warm-up, 4 runs (159 to 160 atoms): 494 to 2,992 s each on 16 vCPUs (AMD EPYC).", "PBEsol single point without a core hole, in VASP, from a semilocal warm-up (160 atoms): 256 s on 16 vCPUs (AMD EPYC)."]}